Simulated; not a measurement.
{"formula": "Y8Ag2Zn", "space_group": "C2/m", "property": "Bader charges", "method": {"name": "r²SCAN, with Bader's analysis of the density", "program": "our DFT code", "known_error": "In our tests on over 100 crystals, our DFT code's and VASP's mean charges of an element differed by 0.01 e in the median, and by about 0.3 e at most, in perchlorates, where our DFT code's match a calculation with all the electrons."}, "notes": ["Sites are numbered by element in the order of the structure's list, and are given only where an element's atoms differ by 0.05 e or more.", "A Bader charge is not an oxidation state: in a salt it's usually smaller, and in an alloy it also counts how the atoms share the space.", "Our own script averages the atoms' charges, and gives any maximum of the density on a bond between two like atoms of a non-metal or metalloid to those atoms.", "Electrons between the atoms, as in an electride, count as an atom's unless the density has a maximum there."], "caution": "The crystal's structure or ground state is in some doubt; see the notes after the results.", "values": {"mean_charges_e": {"Y": 1.04, "Ag": -2.79, "Zn": -2.74}, "charges_of_unlike_sites_e": {"Y1": 0.81, "Y2": 1.23, "Y3": 1.06, "Y4": 1.06}, "mean_basin_volumes_Å3": {"Y": 22.9, "Ag": 41.2, "Zn": 41.4}}, "structure": {"cell": {"a": 17.827, "b": 5.231, "c": 6.903, "beta": 107.31}, "sites": [["Y", "4i", 0.092, 0, 0.4534], ["Y", "4i", 0.1673, 0, 0.9776], ["Y", "4i", 0.3026, 0, 0.6851], ["Y", "4i", 0.4702, 0, 0.2144], ["Ag", "4i", 0.317, 0, 0.2809], ["Zn", "2a", 0, 0, 0]], "relaxed_in": "r²SCAN", "starting_structure": "a calculated one from the Alexandria database"}, "ground_state": {"method": "r²SCAN", "program": "our DFT code", "energy_above_hull_meV_per_atom": 27, "magnetic_order": "ferromagnetic", "kind_of_order_is_decided_in_this_method": false}, "notes_on_the_results": {"notes": ["The remaining notes are on the crystal's structure and ground state.", "The magnetic order is undecided, since a rougher run with opposed spins, which are slight within the atomic spheres, ended near or below parallel spins and wasn't followed up. DFT often gives a metal weak moments that the real one lacks, so this one's may not be real."]}, "run_times": {"this_property": ["Our DFT code, r²SCAN single point with Bader charges (11 atoms, 315 k-points, spin-polarised): 88 s on 16 vCPUs (Intel Xeon)."]}}